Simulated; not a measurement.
{"formula": "Nd(IO3)3", "space_group": "P2_1/c", "property": "Bader charges", "method": {"name": "r²SCAN, with Bader's analysis of the density", "program": "our DFT code", "known_error": "In our tests on ten compounds of lanthanides with 4f in the core, our DFT code's charge on the lanthanide was 0.03 to 0.08 e higher than VASP's, and no other element's differed by more."}, "notes": ["Sites are numbered by element in the order of the structure's list, and are given only where an element's atoms differ by 0.05 e or more.", "A Bader charge is not an oxidation state: in a salt it's usually smaller, and in an alloy it also counts how the atoms share the space.", "Our own script averages the atoms' charges, and gives any maximum of the density on a bond between two like atoms of a non-metal or metalloid to those atoms.", "The values leave out spin–orbit coupling.", "The remaining notes are on the crystal's structure and ground state.", "Nd is calculated as trivalent, with its 4f electrons held in the core, so their moment and levels are left out. Its PAW file is pslibrary's, regenerated with an added f projector that was set by agreement with VASP.", "The gap in r²SCAN is usually too narrow, but the 4f levels that are left out, above all Pr's and Tb's, can really lie inside a wide gap, and make the real one narrower still.", "The ground state's values with spin–orbit coupling are our DFT code's without it, plus the changes that VASP finds in r²SCAN, since our DFT code can't add it with our PAW files that hold 4f electrons in the core."], "structure": {"cell": {"a": 8.866, "b": 5.947, "c": 16.839, "beta": 114.56}, "sites": [["Nd", "4e", 0.1396, 0.2313, 0.0996], ["I", "4e", 0.0703, 0.1863, 0.3507], ["I", "4e", 0.3591, 0.6393, 0.5225], ["I", "4e", 0.4168, 0.5916, 0.801], ["O", "4e", 0.0609, 0.0528, 0.703], ["O", "4e", 0.0931, 0.0894, 0.458], ["O", "4e", 0.0952, 0.609, 0.67], ["O", "4e", 0.1349, 0.5975, 0.4911], ["O", "4e", 0.3338, 0.5892, 0.8829], ["O", "4e", 0.3428, 0.1834, 0.2548], ["O", "4e", 0.3595, 0.0859, 0.9471], ["O", "4e", 0.3702, 0.5003, 0.1329], ["O", "4e", 0.4028, 0.0304, 0.1194]], "relaxed_in": "r²SCAN", "starting_structure": "a calculated one from the Materials Project"}, "values": {"mean_charges_e": {"Nd": 2.35, "I": 2.72, "O": -1.17}, "charges_of_unlike_sites_e": {"I1": 2.73, "I2": 2.74, "I3": 2.69, "O1": -1.17, "O2": -1.19, "O3": -1.19, "O4": -1.23, "O5": -1.13, "O6": -1.14, "O7": -1.12, "O8": -1.17, "O9": -1.17}, "mean_basin_volumes_Å3": {"Nd": 16.1, "I": 16.3, "O": 15.2}}, "ground_state": {"method": "r²SCAN", "program": "our DFT code", "energy_above_hull_meV_per_atom": 0, "magnetic_order_without_4f_moments": "none"}, "run_times": {"this_property": ["Our DFT code, r²SCAN single point with Bader charges (52 atoms, 60 k-points): 72 s on 16 vCPUs (AMD EPYC)."]}}